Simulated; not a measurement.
{"formula": "Y2Sc4Sn3O2", "space_group": "I4/mmm", "property": "magnetic ground state among collinear orders", "method": {"name": "r²SCAN", "program": "dft", "known_error": "On metals with no moment on V to Ni or in an f shell in our tests, it told rightly whether a magnet has a net moment or is an antiferromagnet in 4 of 7, gave moments to 7 of 18 that have no magnetic order, and made weak magnets' moments several times too large. Its competing phases and elements may have used any of our builds. Put on one zero, their energies agreed within 0.13 meV per atom in nine of ten, but about one magnetic run in fifty ended in another state."}, "notes": ["The moments are spins alone, and a site's is that within a sphere whose radius is about 0.4 of its atom's shortest bond.", "The values with spin–orbit coupling rest on a further run, with no atom moved and the spins started along c. All the others leave it out.", "This is the lowest state found from seven collinear starts."], "caution": "Some of these results are doubtful; see the notes after them.", "structure": {"cell": {"a": 4.381, "c": 24.217}, "sites": [["Y", "4e", 0, 0, 0.3074], ["Sc", "8g", 0, 0.5, 0.0818], ["Sn", "2a", 0, 0, 0], ["Sn", "4e", 0, 0, 0.1743], ["O", "4e", 0, 0, 0.4072]], "relaxed_in": "r²SCAN", "starting_structure": "a calculated one from the Alexandria database"}, "values": {"magnetic_order": "ferromagnetic", "kind_of_order_is_decided_in_this_method": false, "net_moment_μB_per_formula_unit": 0.59, "magnetisation_T": 0.03, "site_moments_μB": {"Y": 0.04, "Sc": 0.04}, "spin_polarisation_at_fermi_level_percent": -1, "with_spin_orbit": {"net_spin_moment_μB_per_formula_unit": 0.71}, "without_it_on_the_same_k_points": {"net_spin_moment_μB_per_formula_unit": 0.7}}, "ground_state": {"method": "r²SCAN", "program": "dft", "energy_above_hull_meV_per_atom": 33}, "notes_on_the_results": {"notes": ["Its moments are too faint for the states to be ranked, so the kind of order isn't decided.", "The polarisation is averaged over about 0.1 eV, and is negative since it favours the minority spin.", "The pairs that O bridges at over 140° are Sc–O–Sc at 4.38 Å (166°). DFT often gives a metal weak moments that the real one lacks, so this one's may not be real."]}}